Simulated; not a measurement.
{"formula": "BaSc4Zn5", "space_group": "P4/mmm", "property": "relaxed structure and formation energy", "method": {"name": "r²SCAN", "program": "dft", "known_error": "On alloys and other crystals with few anions or none in our tests, it missed measured formation enthalpies by 0.05 eV per atom and volumes by 1.5% on average. Its competing phases and elements may have used any of our builds. Put on one zero, their energies agreed within 0.13 meV per atom in nine of ten, but about one magnetic run in fifty ended in another state."}, "notes": ["The hull is built from a list of measured and predicted phases of these elements, in the same method. Most of those were relaxed by a learned potential and then loosely by DFT, which in a few left the potential's cell as it was.", "In our tests the cohesive energies of 22 transition metals missed by 0.4 eV per atom on average, and a compound carries its elements' errors in proportion.", "The states at the Fermi level are averaged over about 0.1 eV.", "A label such as Sc1 counts that element's sites, in the structure's order.", "The formation energy is relative to bcc Ba, hcp Sc (ferromagnetic in r²SCAN, unlike the real metal; the moments lower that metal by about 40 meV per Sc atom) and hcp Zn.", "Our list of phases has no other structure of this formula, so none was compared."], "structure": {"cell": {"a": 3.42, "c": 17.635}, "sites": [["Ba", "1a", 0, 0, 0], ["Sc", "2g", 0, 0, 0.2234], ["Sc", "2g", 0, 0, 0.408], ["Zn", "1d", 0.5, 0.5, 0.5], ["Zn", "2h", 0.5, 0.5, 0.1407], ["Zn", "2h", 0.5, 0.5, 0.3149]], "relaxed_in": "r²SCAN", "before_relaxation": {"source": "a guess, made by putting other elements into a structure that a learned potential had relaxed, and scaling its cell", "space_group": "P4/mmm", "cell": {"a": 3.497, "c": 17.531}, "sites": [["Ba", "1a", 0, 0, 0], ["Sc", "2g", 0, 0, 0.2105], ["Sc", "2g", 0, 0, 0.4035], ["Zn", "1d", 0.5, 0.5, 0.5], ["Zn", "2h", 0.5, 0.5, 0.1197], ["Zn", "2h", 0.5, 0.5, 0.3069]]}}, "values": {"formation_energy_eV_per_atom": -0.314, "energy_above_hull_meV_per_atom": 55, "cohesive_energy_eV_per_atom": 2.86, "band_gap_eV": 0.0, "states_at_fermi_level_per_eV_per_atom": 0.7, "unenhanced_sommerfeld_coefficient_mJ_per_K2_per_mol_of_atoms": 1.65, "density_g_per_cm3": 5.19, "volume_Å3_per_atom": 20.62, "magnetic_order": "none", "dimensions_of_bonding": 3, "is_polar": false, "nearest_neighbours_Å": {"Sc–Zn": 2.82, "Ba–Ba": 3.42}, "neighbours": {"Ba": "4 Ba at 3.42 Å and 8 Zn at 3.46 Å", "Sc1": "8 Zn (4 at 2.82 and 4 at 2.91 Å) and 5 Sc (1 at 3.25 and 4 at 3.42 Å)", "Sc2": "8 Zn (4 at 2.91 and 4 at 2.92 Å) and 6 Sc (1 at 3.24, 1 at 3.25 and 4 at 3.42 Å)", "Zn1": "8 Sc at 2.91 Å and 2 Zn at 3.26 Å", "Zn2": "4 Sc at 2.82 Å, 5 Zn (1 at 3.07 and 4 at 3.42 Å) and 4 Ba at 3.46 Å", "Zn3": "8 Sc (4 at 2.91 and 4 at 2.92 Å) and 2 Zn at 3.07 and 3.26 Å"}, "shortest_distances_of_other_pairs_Å": {"Ba–Sc": 3.94}, "lowest_mixture_of_other_formulas": [{"formula": "ScZn", "space_group": "Pm-3m", "share_of_atoms": 0.733, "formation_energy_eV_per_atom": -0.407, "structure_is_from": "the Materials Project"}, {"formula": "BaScZn4", "space_group": "P6/mmm", "share_of_atoms": 0.2, "formation_energy_eV_per_atom": -0.353, "structure_is_by_analogy": true}, {"formula": "Ba", "share_of_atoms": 0.067}], "energy_above_that_mixture_meV_per_atom": 55}, "notes_on_the_results": {"notes": ["DFT reaches this structure both by itself and after a learned potential has taken the relaxation's first steps. No distortion of lower symmetry was looked for, except any that an order of spins or orbitals brings, so the crystal may be unstable against one.", "No lower state came from starting with parallel or opposed spins."]}, "run_times": {"relaxation_and_ground_state": ["The learned potential PET-MAD, first guess at the structure, which DFT may not use (10 atoms): 10 s on 4 vCPUs (AMD EPYC).", "r²SCAN single point, 10 runs (10 atoms): from 12 s (256 k-points, light settings) to 42 s (256 k-points, spin-polarised, light settings) on 4 vCPUs (AMD EPYC), summing to 3.7 min.", "r²SCAN single point, 2 runs (20 atoms, 128 k-points, spin-polarised, light settings): 8 to 13 s each on 16 vCPUs.", "r²SCAN relaxation (10 atoms, 256 k-points, 5 steps): 9 s on 16 vCPUs (AMD EPYC).", "r²SCAN relaxation (10 atoms, 64 k-points, 5 steps): 13 s on 4 vCPUs (AMD EPYC).", "r²SCAN single point with band energies (10 atoms, 256 k-points, bands at 126 k-points): 9 s on 16 vCPUs (AMD EPYC).", "Together these used 27 vCPU-minutes."]}}